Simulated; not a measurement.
{"formula": "Zr9Co7In14", "space_group": "Fm-3m", "property": "Bader charges", "method": {"name": "r²SCAN, with Bader's analysis of the density", "program": "our DFT code", "known_error": "In our tests on over 100 crystals, our DFT code's and VASP's mean charges of an element differed by 0.01 e in the median, and by about 0.3 e at most, in perchlorates, where our DFT code's match a calculation with all the electrons."}, "notes": ["Sites are numbered by element in the order of the structure's list, and are given only where an element's atoms differ by 0.05 e or more.", "A Bader charge is not an oxidation state: in a salt it's usually smaller, and in an alloy it also counts how the atoms share the space.", "Our own script averages the atoms' charges, and gives any maximum of the density on a bond between two like atoms of a non-metal or metalloid to those atoms.", "Electrons between the atoms, as in an electride, count as an atom's unless the density has a maximum there.", "The remaining notes are on the crystal's structure and ground state.", "r²SCAN puts the magnetic metals Cr, Fe and Co too low in energy beside many of their compounds, so one that has been made can seem unstable, most of all where that element is among its competing phases.", "r²SCAN can give a metal moments that are too large, or that the real one lacks, and can choose the wrong order."], "values": {"mean_charges_e": {"Zr": 1.4, "Co": -1.17, "In": -0.32}, "charges_of_unlike_sites_e": {"Zr1": 1.27, "Zr2": 1.42, "Co1": -0.53, "Co2": -1.27, "In1": -0.96, "In2": -0.21}, "mean_basin_volumes_Å3": {"Zr": 15.4, "Co": 16.8, "In": 23.6}}, "structure": {"cell": {"a": 13.278}, "sites": [["Zr", "4a", 0, 0, 0], ["Zr", "32f", 0.3789, 0.3789, 0.3789], ["Co", "4b", 0.5, 0.5, 0.5], ["Co", "24e", 0.2776, 0, 0], ["In", "8c", 0.25, 0.25, 0.25], ["In", "48h", 0, 0.1707, 0.1707]], "relaxed_in": "r²SCAN", "starting_structure": "a calculated one from the Materials Project"}, "ground_state": {"method": "r²SCAN", "program": "our DFT code", "energy_above_hull_meV_per_atom": 17, "magnetic_order": "ferromagnetic"}, "run_times": {"this_property": ["Our DFT code, r²SCAN single point with Bader charges (30 atoms, 6×6×6 k-mesh, spin-polarised): 2.1 min on 16 vCPUs (AMD EPYC)."]}}